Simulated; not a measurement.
{"formula": "YMg", "space_group": "Pm-3m", "property": "relaxed structure and ground state", "method": {"name": "rVV10", "program": "VASP 6.6.1", "in_general": "The crystal is relaxed with density functional theory in VASP, a plane-wave PAW code, using rVV10, a nonlocal van der Waals functional, with spin. DFT starts from a learned potential's guess (PET-MAD or PET-OMat) where that lies near the starting structure, and from the starting structure too where the guess goes far. A few collinear magnetic orders are tried wherever a moment survives, and the relaxation keeps the starting symmetry unless such an order lowers it. All this is at 0 K, for perfectly ordered crystals, without zero-point energy, spin–orbit coupling or a Hubbard U. VASP gives the energies, forces and stresses, and our own optimiser moves the atoms and the cell, with the stress corrected for the finite cutoff."}, "structure": {"cell": {"a": 3.788}, "sites": [["Y", "1a", 0, 0, 0], ["Mg", "1b", 0.5, 0.5, 0.5]], "relaxed_in": "rVV10", "starting_structure": "a measured one from the Crystallography Open Database", "before_relaxation": {"space_group": "Pm-3m", "cell": {"a": 3.797}, "sites": [["Y", "1a", 0, 0, 0], ["Mg", "1b", 0.5, 0.5, 0.5]]}}, "values": {"volume_Å3_per_atom": 27.18, "density_g_per_cm3": 3.46, "formation_energy_eV_per_atom": -0.109, "band_gap_eV": 0.0, "magnetic_order": "none"}, "measured": ["Measured at an unlisted temperature: a = 3.797 Å (Zanicchi et al., Journal of the Less-Common Metals 142, L31, 1988; COD 1539461). The relaxed volume is 0.7% smaller."], "notes_on_the_results": {"notes": ["Relaxed YMg: space group Pm-3m, 2 atoms in the primitive cell, 27.18 Å³ per atom, 3.46 g/cm³", "Neighbours: Y has 8 Mg at 3.28 Å and 6 Y at 3.79 Å. Mg has 8 Y at 3.28 Å [cube]. The shortest Mg–Mg distance is 3.79 Å.", "Formation energy: −0.109 eV per atom, from hcp Y (space group P6_3/mmc) and hcp Mg (space group P6_3/mmc).", "Magnetism: no moments. No lower state came from starting with parallel spins.", "Band gap (rVV10): none, so it is a metal. The density of states at the Fermi level, averaged over about 0.1 eV, is 1.48 per eV per atom."]}, "run_times": {"this_calculation": ["VASP, rVV10 single point, 3 runs (2 atoms, light settings): from 13 s (686 k-points) to 33 s (686 k-points, spin-polarised) on 16 vCPUs, summing to 60 s.", "The learned potential PET-OMat, finite-difference Hessian to precondition DFT's relaxation, 2 runs (2 atoms): 5 s each on 4 vCPUs (AMD EPYC).", "VASP, rVV10 relaxation, 2 runs (2 atoms): 66 s (2,048 k-points, 3 steps) and 89 s (864 k-points, 4 steps) on 16 vCPUs (AMD EPYC).", "VASP, rVV10 single point with band energies (2 atoms, 864 k-points, bands at 85 k-points): 30 s on 16 vCPUs (AMD EPYC).", "Together these used 66 vCPU-minutes."]}}